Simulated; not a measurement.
{"formula": "Nb2RhAu", "space_group": "P4/mmm", "property": "orbital make-up of the electronic states", "method": {"name": "r²SCAN, with Löwdin's projections of the states", "program": "our DFT code", "known_error": "In our tests on 61 crystals, our DFT code and VASP agreed within 0.05 eV on a centre and 1 point on a share nine times in ten, but another choice of orbitals often changes a share by 10 to 60% of itself, and typically moves a centre by 0.1 eV, or by 0.3 for an early metal's d and 0.7 for a metal's p."}, "notes": ["Our DFT code projects the states on free atoms' orbitals, made orthogonal by Löwdin's method, and our own script averages over energy, so counts and shares are approximate.", "A shell's centre is the mean energy of the middle 80% of its filled states, over all its element's atoms, and its marks are the means around their 10% and 90% points. Its count includes its share of the bonds, so a formally empty shell has one too.", "Energies are from the Fermi level, and states are counted down to −12 eV, or −17 for Nb 4d. A shell may have gaps between its marks, so its centre is a mean and needn't be a level. Weight in a distant band can pull a mark far out, and the centre too.", "Densities of states are of both spins, and are converged to about 5%, except beside narrow peaks and in dips. Those at the Fermi level are averaged over about 0.1 eV, so beside a steep edge they take in its tail.", "The rest of the states lies in shells that aren't named, such as most elements' outer s, or in no orbital, as between the atoms. Most metals' empty p shells aren't projected on, so their neighbours' counts and shares take in part of that weight.", "These states are calculated without spin–orbit coupling, which would split Au 5d."], "structure": {"cell": {"a": 2.831, "c": 8.22}, "sites": [["Nb", "2g", 0, 0, 0.2332], ["Rh", "1c", 0.5, 0.5, 0], ["Au", "1d", 0.5, 0.5, 0.5]], "relaxed_in": "r²SCAN", "starting_structure": "a calculated one from the Alexandria database"}, "values": {"filled_shells": {"Nb 4d": {"electrons_per_atom": 4.2, "centre_eV": -2.28, "lower_mark_eV": -5.4, "upper_mark_eV": -0.4}, "Rh 4d": {"electrons_per_atom": 8.1, "centre_eV": -3.13, "lower_mark_eV": -4.6, "upper_mark_eV": -1.2}, "Au 5d": {"electrons_per_atom": 9.5, "centre_eV": -5.3, "lower_mark_eV": -6.6, "upper_mark_eV": -3.3}}, "states_at_the_fermi_level_per_eV_per_atom": 0.81, "mean_states_per_eV_per_atom_in_ranges_from_the_fermi_level": {"−1.5 to 0 eV": 0.93, "−0.3 to 0 eV": 0.89, "0 to 0.3 eV": 0.7, "0 to 1.5 eV": 0.73}, "shares_at_the_fermi_level_percent": {"Nb 4d": 67, "Rh 4d": 14, "Au 5d": 4, "the rest": 15}, "states_at_the_fermi_level_per_eV_per_atom_of_its_element": {"Nb 4d": 1.09, "Rh 4d": 0.45, "Au 5d": 0.14}}, "ground_state": {"method": "r²SCAN", "program": "our DFT code", "energy_above_hull_meV_per_atom": 14, "magnetic_order": "none"}, "notes_on_the_results": {"notes": ["Within 1.5 eV of the Fermi level the density of states, per eV and atom and averaged over about 0.1 eV, is highest (1.14) at −1.05 eV. Within 1.5 eV of the Fermi level it is lowest (0.61) at +0.30 eV."]}, "run_times": {"this_property": ["Our DFT code, r²SCAN single point with density of states (4 atoms, 845 k-points, 4,232-point k-mesh for the density of states): 20 s on 4 vCPUs (AMD EPYC)."]}}